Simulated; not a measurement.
{"formula": "NiCu2Au", "space_group": "P4/mmm", "property": "Bader charges", "method": {"name": "r²SCAN, with Bader's analysis of the density", "program": "our DFT code", "known_error": "In our tests on over 100 crystals, our DFT code's and VASP's mean charges of an element differed by 0.01 e in the median, and by about 0.3 e at most, in perchlorates, where our DFT code's match a calculation with all the electrons."}, "notes": ["A Bader charge is not an oxidation state: in a salt it's usually smaller, and in an alloy it also counts how the atoms share the space.", "Our own script averages the atoms' charges, and gives any maximum of the density on a bond between two like atoms of a non-metal or metalloid to those atoms.", "Electrons between the atoms, as in an electride, count as an atom's unless the density has a maximum there.", "The values leave out spin–orbit coupling."], "values": {"mean_charges_e": {"Ni": -0.03, "Cu": 0.18, "Au": -0.32}, "mean_basin_volumes_Å3": {"Ni": 11.5, "Cu": 10.9, "Au": 17.4}}, "structure": {"cell": {"a": 2.827, "c": 6.35}, "sites": [["Ni", "1a", 0, 0, 0], ["Cu", "2h", 0.5, 0.5, 0.2186], ["Au", "1b", 0, 0, 0.5]], "relaxed_in": "r²SCAN", "starting_structure": "a calculated one from the Alexandria database"}, "ground_state": {"method": "r²SCAN", "program": "our DFT code", "energy_above_hull_meV_per_atom": 78, "magnetic_order": "none"}, "run_times": {"this_property": ["Our DFT code, r²SCAN single point with Bader charges (4 atoms, 4,046 k-points): 15 s on 4 vCPUs (AMD EPYC)."]}}